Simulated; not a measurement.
{"formula": "MoMn3N", "space_group": "Pm-3m", "property": "orbital make-up of the electronic states", "method": {"name": "r²SCAN, with Löwdin's projections of the states", "program": "our DFT code", "known_error": "In our tests on 61 crystals, our DFT code and VASP agreed within 0.05 eV on a centre and 1 point on a share nine times in ten, but another choice of orbitals often changes a share by 10 to 60% of itself, and typically moves a centre by 0.1 eV, or by 0.3 for an early metal's d and 0.7 for a metal's p."}, "notes": ["Our DFT code projects the states on free atoms' orbitals, made orthogonal by Löwdin's method, and our own script averages over energy, so counts and shares are approximate.", "A shell's centre is the mean energy of the middle 80% of its filled states, over all its element's atoms, and its marks are the means around their 10% and 90% points. Its count includes its share of the bonds, so a formally empty shell has one too.", "What a shell has below the lowest energy that is counted, as in the 2s bands of N, O and F, is left out, so its count can be short.", "Energies are from the Fermi level, and states are counted down to −12 eV. A shell may have gaps between its marks, so its centre is a mean and needn't be a level. Weight in a distant band can pull a mark far out, and the centre too.", "Densities of states are of both spins, and are converged to about 5%, except beside narrow peaks and in dips. Those at the Fermi level are averaged over about 0.1 eV, so beside a steep edge they take in its tail.", "The rest of the states lies in shells that aren't named, such as most elements' outer s, or in no orbital, as between the atoms. Most metals' empty p shells aren't projected on, so their neighbours' counts and shares take in part of that weight.", "The remaining notes are on the crystal's structure and ground state.", "r²SCAN can give a metal moments that are too large, or that the real one lacks, and can choose the wrong order."], "caution": "The crystal's structure or ground state is in some doubt; see the notes after the results.", "values": {"filled_shells": {"Mo 4d": {"electrons_per_atom": 5.5, "centre_eV": -1.86, "lower_mark_eV": -4.0, "upper_mark_eV": -0.3}, "Mn 3d": {"electrons_per_atom": 5.6, "centre_eV": -2.59, "lower_mark_eV": -5.1, "upper_mark_eV": -0.7}, "N 2p": {"electrons_per_atom": 4.3, "centre_eV": -6.19, "lower_mark_eV": -7.6, "upper_mark_eV": -2.6}}, "states_at_the_fermi_level_per_eV_per_atom": 0.49, "mean_states_per_eV_per_atom_in_ranges_from_the_fermi_level": {"−1.5 to 0 eV": 1.0, "−0.3 to 0 eV": 0.74, "0 to 0.3 eV": 0.42, "0 to 1.5 eV": 0.67}, "shares_at_the_fermi_level_percent": {"Mo 4d": 49, "Mn 3d": 40, "N 2p": 3, "the rest": 8}, "states_at_the_fermi_level_per_eV_per_atom_of_its_element": {"Mo 4d": 1.19, "Mn 3d": 0.32, "N 2p": 0.076}}, "structure": {"cell": {"a": 3.924}, "sites": [["Mo", "1a", 0, 0, 0], ["Mn", "3c", 0, 0.5, 0.5], ["N", "1b", 0.5, 0.5, 0.5]], "relaxed_in": "r²SCAN", "starting_structure": "a calculated one from the Alexandria database"}, "ground_state": {"method": "r²SCAN", "program": "our DFT code", "energy_above_hull_meV_per_atom": 196, "magnetic_order": "antiferromagnetic", "kind_of_order_is_decided_in_this_method": false}, "notes_on_the_results": {"notes": ["Within 1.5 eV of the Fermi level the density of states, per eV and atom and averaged over about 0.1 eV, is highest (1.50) at −0.55 eV. It stays above half of that from −1.58 to −0.38 eV, which reaches beyond those 1.5 eV. Within 1.5 eV of the Fermi level it is lowest (0.40) at +0.15 eV.", "The remaining notes are on the crystal's structure and ground state.", "The magnetic order is undecided, since the lowest states are too close to rank with confidence.", "In its magnetic order, a distortion strains the crystal by up to 1.0% and shifts atoms by up to 0.02 Å, which is averaged out in the structure that is given."]}, "run_times": {"this_property": ["Our DFT code, r²SCAN single point with density of states (10 atoms, 405 k-points, 2,601-point k-mesh for the density of states, spin-polarised): 25 s on 16 vCPUs (AMD EPYC)."]}}